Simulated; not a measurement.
{"formula": "AgAu2Zn3", "space_group": "Cmmm", "property": "orbital make-up of the electronic states", "method": {"name": "r²SCAN, with Löwdin's projections of the states", "program": "our DFT code", "known_error": "In our tests on 61 crystals, our DFT code and VASP agreed within 0.05 eV on a centre and 1 point on a share nine times in ten, but another choice of orbitals often changes a share by 10 to 60% of itself, and typically moves a centre by 0.1 eV, or by 0.3 for an early metal's d and 0.7 for a metal's p."}, "notes": ["Our DFT code projects the states on free atoms' orbitals, made orthogonal by Löwdin's method, and our own script averages over energy, so counts and shares are approximate.", "A shell's centre is the mean energy of the middle 80% of its filled states, over all its element's atoms, and its marks are the means around their 10% and 90% points. Its count includes its share of the bonds, so a formally empty shell has one too.", "In our tests against measurement (in arXiv:1505.05245 and arXiv:2007.11150), r²SCAN put the d states of Zn and Cd 1.6 to 3.2 eV too high.", "Energies are from the Fermi level, and states are counted down to −12 eV, or −17 for Zn 3d. A shell may have gaps between its marks, so its centre is a mean and needn't be a level. Weight in a distant band can pull a mark far out, and the centre too.", "Densities of states are of both spins, and are converged to about 5%, except beside narrow peaks and in dips. Those at the Fermi level are averaged over about 0.1 eV, so beside a steep edge they take in its tail.", "These states are calculated without spin–orbit coupling, which would split Au 5d."], "caution": "Some of these results are doubtful; see the notes after them.", "values": {"filled_shells": {"Ag 4d": {"electrons_per_atom": 9.9, "centre_eV": -5.4, "lower_mark_eV": -7.0, "upper_mark_eV": -4.3}, "Au 5d": {"electrons_per_atom": 9.8, "centre_eV": -5.18, "lower_mark_eV": -7.2, "upper_mark_eV": -3.9}, "Zn 3d": {"electrons_per_atom": 10.0, "centre_eV": -7.92, "lower_mark_eV": -8.3, "upper_mark_eV": -6.9}}, "states_at_the_fermi_level_per_eV_per_atom": 0.22, "mean_states_per_eV_per_atom_in_ranges_from_the_fermi_level": {"−1.5 to 0 eV": 0.26, "−0.3 to 0 eV": 0.23, "0 to 0.3 eV": 0.22, "0 to 1.5 eV": 0.21}, "shares_at_the_fermi_level_percent": {"Au 5d": 8, "Ag 4d": 2, "Zn 3d": 1, "the rest": 89}, "states_at_the_fermi_level_per_eV_per_atom_of_its_element": {"Ag 4d": 0.029, "Au 5d": 0.051, "Zn 3d": 0.004}}, "structure": {"cell": {"a": 4.375, "b": 13.149, "c": 3.253}, "sites": [["Ag", "2a", 0, 0, 0], ["Au", "4i", 0, 0.339, 0], ["Zn", "2c", 0.5, 0, 0.5], ["Zn", "4j", 0, 0.1716, 0.5]], "relaxed_in": "r²SCAN", "starting_structure": "a calculated one from the Alexandria database"}, "ground_state": {"method": "r²SCAN", "program": "our DFT code", "energy_above_hull_meV_per_atom": 11, "magnetic_order": "none"}, "notes_on_the_results": {"notes": ["Within 1.5 eV of the Fermi level the density of states, per eV and atom and averaged over about 0.1 eV, is highest (0.29) at the lower end of that range. Within 1.5 eV of the Fermi level it is lowest (0.19) at +0.90 eV.", "The rest of the states lies in shells that aren't named, such as most elements' outer s, or in no orbital, as between the atoms. At the Fermi level it is so large that the named shells are a poor description. Most metals' empty p shells aren't projected on, so their neighbours' counts and shares take in part of that weight."]}, "run_times": {"this_property": ["Our DFT code, r²SCAN single point with density of states (6 atoms, 891 k-points, 5,120-point k-mesh for the density of states): 22 s on 16 vCPUs (AMD EPYC)."]}}